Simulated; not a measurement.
{"series": "Wet etching of InCl₂(H₂O)–NH₂, with 3 further water molecules", "what_changes": "the etchant", "about": "These values are gathered from the members' own records, and the series may have further members that aren't given here. A pair of members is compared in the methods that have both. The methods disagree on it if two put it in opposite orders, each by more than any stated margin, and it's otherwise too close to tell if one is within that margin. Signs are counted likewise. A percentage is null where the mean size is within the margin. Agreement between methods doesn't show that they're right.", "quantities": [{"quantity": "the free-energy barrier at 25 °C, in kJ/mol, as the largest rise from the separate reactants, their complex or an intermediate", "methods_and_checks": ["Each cluster is a free molecule, whose name gives the bond that breaks after a dash, or as atoms 1 and 2 of its SMILES, and one step's rate isn't a film's etch rate. The functionals' values are def2-TZVPD single points by PySCF 2.15.1, in SMD water unless another continuum is named, on B3LYP-D4's structures, which a learned potential proposed, and with B3LYP-D4's vibrations. Any CCSD(T) is Psi4 1.11's DLPNO, with MP2's correction to the basis limit and ωB97M-V's solvation. The separate reactants are the cluster alone, and the etchant with its waters, each at 1 mol/L but for water, which is pure. Every method's barrier is along the path whose top is the lowest found by ωB97M-V, though it may start from a minimum beside that path, and every method's highest free energy is on that same path, which needn't be the lowest by the other methods. These calculations missed their check against measurements. ωB97M-V's barriers are 13 kJ/mol (17%) off on average for molecules in water, and order 49 of 53 clearly different pairs rightly, but its differences are about as far off as the measured ones are large. Against films' etch rates it's 27 kJ/mol (30%) off for Si, Ge and their compounds, and 44 (54%) too low for metals' oxides. It orders only 24 of 35 clear pairs of films rightly, and wrongly makes nitride faster than silica in dilute HF, and Ge slower than Si in H₂O₂.", "A metal starts with at most four neighbours here, fewer than it has in many solids, and so may react far more easily than its film. Its levels include its uptake of water, which is taken to be fast, so they aren't like for like with a nonmetal's. It can take up only the case's own few waters, which it shares with any second metal, so it may still have too few.", {"for": ["OH⁻", "H₃O⁺ (hydrolysis)"], "about": "Water's own path also runs in such a bath, so a barrier above water's doesn't mean that this etchant slows the step."}, {"for": ["HCl", "HBr"], "about": "The etchant's parts start together, and the cost of bringing them together from a dilute bath is left out."}, {"for": ["H₂O₂, as an oxidant"], "about": "In our oxidations by peroxides, ωB97M-V is on average 14 kJ/mol (about 12% of the barrier) above CCSD(T) at 100 highest saddles whose O–O is over 1.7 Å, by up to 49, but on average level with it at 292 shorter ones. So a barrier with a long O–O is probably too high, and its choice between two mechanisms with unlike O–O lengths is unreliable."}, {"for": ["H₂O₂, as an oxidant", "Br₂, as an oxidant"], "about": "The products' complex is the lowest oxidised form that was found, which may lie further steps beyond the last saddle."}], "members": [{"member": "water", "note": "Hydrolysis. The cluster's form has NH₃(In) and OH(In) in place of the named form's NH₂(In) and OH₂(In), since none was found that is clearly lower by ωB97M-V.", "ωB97M-V": 52.8, "PBE0-D3(BJ)": 51.5, "r²SCAN-D4": 54.3, "LC-ωPBE-D3(BJ)": 55.7, "ωB97M-V in C-PCM": 56.5}, {"member": "OH⁻", "note": "Hydrolysis. The cluster's form has NH₃(In) and OH(In) in place of the named form's NH₂(In) and OH₂(In), since none was found that is clearly lower by ωB97M-V.", "ωB97M-V": 41.3, "PBE0-D3(BJ)": 39.1, "r²SCAN-D4": 42.3, "LC-ωPBE-D3(BJ)": 42.3, "ωB97M-V in C-PCM": 43.8}, {"member": "H₃O⁺ (hydrolysis)", "note": "Hydrolysis. The cluster's form has NH₃(In) and OH(In) in place of the named form's NH₂(In) and OH₂(In), since none was found that is clearly lower by ωB97M-V.", "ωB97M-V": 62.2, "PBE0-D3(BJ)": 59.1, "r²SCAN-D4": 60.0, "LC-ωPBE-D3(BJ)": 63.5, "ωB97M-V in C-PCM": 71.2}, {"member": "HF", "note": "Binding first. The cluster's form has NH₃(In) and OH(In) in place of the named form's NH₂(In) and OH₂(In), since none was found that is clearly lower by ωB97M-V.", "ωB97M-V": 60.7, "PBE0-D3(BJ)": 57.2, "r²SCAN-D4": 59.6, "LC-ωPBE-D3(BJ)": 62.2, "ωB97M-V in C-PCM": 64.9}, {"member": "H₃PO₄", "note": "Binding first. The cluster's form has NH₃(In) and OH(In) in place of the named form's NH₂(In) and OH₂(In), since none was found that is clearly lower by ωB97M-V.", "ωB97M-V": 68.2, "PBE0-D3(BJ)": 62.9, "r²SCAN-D4": 65.9, "LC-ωPBE-D3(BJ)": 68.8, "ωB97M-V in C-PCM": 69.2}, {"member": "HCl", "note": "Binding first. Its zero leaves out the coming together of Cl⁻ and H₃O⁺ from a dilute bath, whose free energy is +22 kJ/mol by ωB97M-V at 1 mol/L, from three waters round each. The cluster's form has NH₃(In) and OH(In) in place of the named form's NH₂(In) and OH₂(In), since none was found that is clearly lower by ωB97M-V.", "ωB97M-V": 49.4, "PBE0-D3(BJ)": 47.7, "r²SCAN-D4": 48.7, "LC-ωPBE-D3(BJ)": 50.8, "ωB97M-V in C-PCM": 52.0}, {"member": "HBr", "note": "Binding first. Its zero leaves out the coming together of Br⁻ and H₃O⁺ from a dilute bath, whose free energy is +25 kJ/mol by ωB97M-V at 1 mol/L, from three waters round each. The cluster's form has NH₃(In) and OH(In) in place of the named form's NH₂(In) and OH₂(In), since none was found that is clearly lower by ωB97M-V. Its record lists a doubt.", "ωB97M-V": 51.4, "PBE0-D3(BJ)": 49.9, "r²SCAN-D4": 51.0, "LC-ωPBE-D3(BJ)": 52.3, "ωB97M-V in C-PCM": 53.0}, {"member": "H₂O₂, as an oxidant", "note": "Oxidation in several steps. The cluster's form has NH₃(In) and OH(In) in place of the named form's NH₂(In) and OH₂(In), since none was found that is clearly lower by ωB97M-V.", "ωB97M-V": 141.3, "PBE0-D3(BJ)": 133.8, "r²SCAN-D4": 101.0, "LC-ωPBE-D3(BJ)": 165.1, "ωB97M-V in C-PCM": 144.9}, {"member": "Br₂, as an oxidant", "note": "Oxidation in several steps. The cluster's form has NH₃(In) and OH(In) in place of the named form's NH₂(In) and OH₂(In), since none was found that is clearly lower by ωB97M-V. Its record lists a doubt.", "ωB97M-V": 69.8, "PBE0-D3(BJ)": 71.3, "r²SCAN-D4": 68.0, "LC-ωPBE-D3(BJ)": 72.5, "ωB97M-V in C-PCM": 65.8}], "agreement": {"margin": 4.0, "all methods": {"on_each_member's_sign": {"agree": 9, "disagree": 0}, "on_each_pair's_order": {"agree": 28, "disagree": 1, "too_close_to_tell": 7}}, "PBE0-D3(BJ) against ωB97M-V": {"on_each_member's_sign": {"agree": 9, "disagree": 0}, "on_each_pair's_order": {"agree": 30, "disagree": 0, "too_close_to_tell": 6}, "mean_difference": -2.73, "mean_absolute_difference_as_percent_of_the_mean_size": 4.6, "mean_absolute_difference_in_changes_between_members_as_percent_of_their_mean_size": 10.6}, "r²SCAN-D4 against ωB97M-V": {"on_each_member's_sign": {"agree": 9, "disagree": 0}, "on_each_pair's_order": {"agree": 31, "disagree": 0, "too_close_to_tell": 5}, "mean_difference": -5.14, "mean_absolute_difference_as_percent_of_the_mean_size": 8.6, "mean_absolute_difference_in_changes_between_members_as_percent_of_their_mean_size": 36.1}, "LC-ωPBE-D3(BJ) against ωB97M-V": {"on_each_member's_sign": {"agree": 9, "disagree": 0}, "on_each_pair's_order": {"agree": 31, "disagree": 0, "too_close_to_tell": 5}, "mean_difference": 4.01, "mean_absolute_difference_as_percent_of_the_mean_size": 6.0, "mean_absolute_difference_in_changes_between_members_as_percent_of_their_mean_size": 20.3}, "ωB97M-V in C-PCM against ωB97M-V": {"on_each_member's_sign": {"agree": 9, "disagree": 0}, "on_each_pair's_order": {"agree": 28, "disagree": 1, "too_close_to_tell": 7}, "mean_difference": 2.69, "mean_absolute_difference_as_percent_of_the_mean_size": 5.4, "mean_absolute_difference_in_changes_between_members_as_percent_of_their_mean_size": 13.3}}}, {"quantity": "the path's highest free energy above the separate reactants at 25 °C, in kJ/mol", "methods_and_checks": ["Each cluster is a free molecule, whose name gives the bond that breaks after a dash, or as atoms 1 and 2 of its SMILES, and one step's rate isn't a film's etch rate. The functionals' values are def2-TZVPD single points by PySCF 2.15.1, in SMD water unless another continuum is named, on B3LYP-D4's structures, which a learned potential proposed, and with B3LYP-D4's vibrations. Any CCSD(T) is Psi4 1.11's DLPNO, with MP2's correction to the basis limit and ωB97M-V's solvation. The separate reactants are the cluster alone, and the etchant with its waters, each at 1 mol/L but for water, which is pure. Every method's barrier is along the path whose top is the lowest found by ωB97M-V, though it may start from a minimum beside that path, and every method's highest free energy is on that same path, which needn't be the lowest by the other methods. These calculations missed their check against measurements. ωB97M-V's barriers are 13 kJ/mol (17%) off on average for molecules in water, and order 49 of 53 clearly different pairs rightly, but its differences are about as far off as the measured ones are large. Against films' etch rates it's 27 kJ/mol (30%) off for Si, Ge and their compounds, and 44 (54%) too low for metals' oxides. It orders only 24 of 35 clear pairs of films rightly, and wrongly makes nitride faster than silica in dilute HF, and Ge slower than Si in H₂O₂.", "A metal starts with at most four neighbours here, fewer than it has in many solids, and so may react far more easily than its film. Its levels include its uptake of water, which is taken to be fast, so they aren't like for like with a nonmetal's. It can take up only the case's own few waters, which it shares with any second metal, so it may still have too few.", {"for": ["OH⁻", "H₃O⁺ (hydrolysis)"], "about": "Water's own path also runs in such a bath, so a barrier above water's doesn't mean that this etchant slows the step."}, {"for": ["HCl", "HBr"], "about": "The etchant's parts start together, and the cost of bringing them together from a dilute bath is left out."}, {"for": ["H₂O₂, as an oxidant"], "about": "In our oxidations by peroxides, ωB97M-V is on average 14 kJ/mol (about 12% of the barrier) above CCSD(T) at 100 highest saddles whose O–O is over 1.7 Å, by up to 49, but on average level with it at 292 shorter ones. So a barrier with a long O–O is probably too high, and its choice between two mechanisms with unlike O–O lengths is unreliable."}, {"for": ["H₂O₂, as an oxidant", "Br₂, as an oxidant"], "about": "The products' complex is the lowest oxidised form that was found, which may lie further steps beyond the last saddle."}], "members": [{"member": "water", "ωB97M-V": 41.8, "PBE0-D3(BJ)": 49.1, "r²SCAN-D4": 35.2, "LC-ωPBE-D3(BJ)": 51.3, "ωB97M-V in C-PCM": 31.1}, {"member": "OH⁻", "ωB97M-V": -2.1, "PBE0-D3(BJ)": 4.3, "r²SCAN-D4": -2.1, "LC-ωPBE-D3(BJ)": 7.4, "ωB97M-V in C-PCM": -17.4}, {"member": "H₃O⁺ (hydrolysis)", "ωB97M-V": 22.1, "PBE0-D3(BJ)": 33.2, "r²SCAN-D4": 22.8, "LC-ωPBE-D3(BJ)": 33.4, "ωB97M-V in C-PCM": 20.2}, {"member": "HF", "ωB97M-V": 19.5, "PBE0-D3(BJ)": 30.7, "r²SCAN-D4": 16.4, "LC-ωPBE-D3(BJ)": 30.2, "ωB97M-V in C-PCM": 10.9}, {"member": "H₃PO₄", "ωB97M-V": 11.4, "PBE0-D3(BJ)": 17.7, "r²SCAN-D4": 6.3, "LC-ωPBE-D3(BJ)": 19.2, "ωB97M-V in C-PCM": -1.8}, {"member": "HCl", "ωB97M-V": -18.9, "PBE0-D3(BJ)": -5.5, "r²SCAN-D4": -12.0, "LC-ωPBE-D3(BJ)": -7.9, "ωB97M-V in C-PCM": -34.1}, {"member": "HBr", "ωB97M-V": -15.5, "PBE0-D3(BJ)": -3.6, "r²SCAN-D4": -9.8, "LC-ωPBE-D3(BJ)": -5.7, "ωB97M-V in C-PCM": -31.1}, {"member": "H₂O₂, as an oxidant", "ωB97M-V": 132.7, "PBE0-D3(BJ)": 132.8, "r²SCAN-D4": 80.0, "LC-ωPBE-D3(BJ)": 163.8, "ωB97M-V in C-PCM": 123.3}, {"member": "Br₂, as an oxidant", "ωB97M-V": 69.8, "PBE0-D3(BJ)": 71.3, "r²SCAN-D4": 68.0, "LC-ωPBE-D3(BJ)": 72.5, "ωB97M-V in C-PCM": 58.9}], "agreement": {"margin": 4.0, "all methods": {"on_each_member's_sign": {"agree": 6, "disagree": 1, "too_close_to_tell": 2}, "on_each_pair's_order": {"agree": 34, "disagree": 0, "too_close_to_tell": 2}}, "PBE0-D3(BJ) against ωB97M-V": {"on_each_member's_sign": {"agree": 7, "disagree": 0, "too_close_to_tell": 2}, "on_each_pair's_order": {"agree": 34, "disagree": 0, "too_close_to_tell": 2}, "mean_difference": 7.69, "mean_absolute_difference_as_percent_of_the_mean_size": 20.7, "mean_absolute_difference_in_changes_between_members_as_percent_of_their_mean_size": 10.3}, "r²SCAN-D4 against ωB97M-V": {"on_each_member's_sign": {"agree": 8, "disagree": 0, "too_close_to_tell": 1}, "on_each_pair's_order": {"agree": 34, "disagree": 0, "too_close_to_tell": 2}, "mean_difference": -6.22, "mean_absolute_difference_as_percent_of_the_mean_size": 24.7, "mean_absolute_difference_in_changes_between_members_as_percent_of_their_mean_size": 30.2}, "LC-ωPBE-D3(BJ) against ωB97M-V": {"on_each_member's_sign": {"agree": 8, "disagree": 0, "too_close_to_tell": 1}, "on_each_pair's_order": {"agree": 34, "disagree": 0, "too_close_to_tell": 2}, "mean_difference": 11.5, "mean_absolute_difference_as_percent_of_the_mean_size": 31.0, "mean_absolute_difference_in_changes_between_members_as_percent_of_their_mean_size": 13.4}, "ωB97M-V in C-PCM against ωB97M-V": {"on_each_member's_sign": {"agree": 7, "disagree": 0, "too_close_to_tell": 2}, "on_each_pair's_order": {"agree": 34, "disagree": 0, "too_close_to_tell": 2}, "mean_difference": -11.2, "mean_absolute_difference_as_percent_of_the_mean_size": 30.2, "mean_absolute_difference_in_changes_between_members_as_percent_of_their_mean_size": 9.3}}}, {"quantity": "the free energy of the whole reaction with the neutral reagent, between separate molecules with no explicit water at 25 °C, in kJ/mol", "methods_and_checks": ["Each cluster is a free molecule, whose name gives the bond that breaks after a dash, or as atoms 1 and 2 of its SMILES, and one step's rate isn't a film's etch rate. The functionals' values are def2-TZVPD single points by PySCF 2.15.1, in SMD water unless another continuum is named, on B3LYP-D4's structures, which a learned potential proposed, and with B3LYP-D4's vibrations. Any CCSD(T) is Psi4 1.11's DLPNO, with MP2's correction to the basis limit and ωB97M-V's solvation. The separate reactants are the cluster alone, and the etchant with its waters, each at 1 mol/L but for water, which is pure.", "Against eight measured equilibria, ωB97M-V's net reactions are 28 kJ/mol (109%) too favourable for the four in which HF replaces a borate's OH, and 6 (47%) off on average for the rest.", {"for": ["HF"], "about": "Against the NBS tables (Wagman et al., J. Phys. Chem. Ref. Data 11, Suppl. 2, 1982), ωB97M-V in SMD hydrates a lone HF 14 kJ/mol (43%) too weakly, and a water 4 kJ/mol (16%) too strongly, which by itself makes the side with HF too high."}], "members": [{"member": "water", "note": "The form of [NH2][In](<-[OH2])([Cl])[Cl] that is used has NH₃(In) and OH(In) in place of the named form's NH₂(In) and OH₂(In), since none was found that is clearly lower by ωB97M-V.", "ωB97M-V": 43.0, "PBE0-D3(BJ)": 46.8, "r²SCAN-D4": 43.5, "LC-ωPBE-D3(BJ)": 48.6, "CCSD(T)": 43.3, "ωB97M-V in C-PCM": 47.8}, {"member": "HF", "note": "The form of [NH2][In](<-[OH2])([Cl])[Cl] that is used has NH₃(In) and OH(In) in place of the named form's NH₂(In) and OH₂(In), since none was found that is clearly lower by ωB97M-V.", "ωB97M-V": 7.2, "PBE0-D3(BJ)": 12.6, "r²SCAN-D4": 6.9, "LC-ωPBE-D3(BJ)": 10.5, "CCSD(T)": 10.8, "ωB97M-V in C-PCM": 15.5}, {"member": "H₃PO₄", "note": "The form of [NH2][In](<-[OH2])([Cl])[Cl] that is used has NH₃(In) and OH(In) in place of the named form's NH₂(In) and OH₂(In), since none was found that is clearly lower by ωB97M-V.", "ωB97M-V": 3.3, "PBE0-D3(BJ)": 4.7, "r²SCAN-D4": 4.3, "LC-ωPBE-D3(BJ)": 5.4, "CCSD(T)": 2.8, "ωB97M-V in C-PCM": 6.8}, {"member": "HCl", "note": "The form of [NH2][In](<-[OH2])([Cl])[Cl] that is used has NH₃(In) and OH(In) in place of the named form's NH₂(In) and OH₂(In), since none was found that is clearly lower by ωB97M-V.", "ωB97M-V": -38.1, "PBE0-D3(BJ)": -38.2, "r²SCAN-D4": -36.3, "LC-ωPBE-D3(BJ)": -31.1, "CCSD(T)": -37.6, "ωB97M-V in C-PCM": -32.3}, {"member": "HBr", "note": "The form of [NH2][In](<-[OH2])([Cl])[Cl] that is used has NH₃(In) and OH(In) in place of the named form's NH₂(In) and OH₂(In), since none was found that is clearly lower by ωB97M-V.", "ωB97M-V": -51.7, "PBE0-D3(BJ)": -53.5, "r²SCAN-D4": -49.9, "LC-ωPBE-D3(BJ)": -44.8, "CCSD(T)": -51.7, "ωB97M-V in C-PCM": -46.3}, {"member": "H₂O₂, as an oxidant", "note": "The form of [NH2][In](<-[OH2])([Cl])[Cl] that is used has NH₃(In) and OH(In) in place of the named form's NH₂(In) and OH₂(In), since none was found that is clearly lower by ωB97M-V. The form of N[O][In](<-[OH2])([Cl])[Cl] that is used has NH₃(O) and OH(In) in place of the named form's NH₂(O) and OH₂(In), since none was found that is clearly lower by ωB97M-V.", "ωB97M-V": -68.0, "PBE0-D3(BJ)": -70.2, "r²SCAN-D4": -69.1, "LC-ωPBE-D3(BJ)": -70.3, "CCSD(T)": -70.6, "ωB97M-V in C-PCM": -71.9}, {"member": "Br₂, as an oxidant", "note": "The form of [NH2][In](<-[OH2])([Cl])[Cl] that is used has NH₃(In) and OH(In) in place of the named form's NH₂(In) and OH₂(In), since none was found that is clearly lower by ωB97M-V.", "ωB97M-V": -5.5, "PBE0-D3(BJ)": -5.6, "r²SCAN-D4": -5.4, "LC-ωPBE-D3(BJ)": -0.3, "CCSD(T)": -2.0, "ωB97M-V in C-PCM": 0.0}], "agreement": {"margin": 4.0, "all methods": {"on_each_member's_sign": {"agree": 5, "disagree": 0, "too_close_to_tell": 2}, "on_each_pair's_order": {"agree": 20, "disagree": 0, "too_close_to_tell": 1}}, "PBE0-D3(BJ) against ωB97M-V": {"on_each_member's_sign": {"agree": 6, "disagree": 0, "too_close_to_tell": 1}, "on_each_pair's_order": {"agree": 20, "disagree": 0, "too_close_to_tell": 1}, "mean_difference": 0.914, "mean_absolute_difference_as_percent_of_the_mean_size": 6.8, "mean_absolute_difference_in_changes_between_members_as_percent_of_their_mean_size": 7.2}, "r²SCAN-D4 against ωB97M-V": {"on_each_member's_sign": {"agree": 6, "disagree": 0, "too_close_to_tell": 1}, "on_each_pair's_order": {"agree": 20, "disagree": 0, "too_close_to_tell": 1}, "mean_difference": 0.543, "mean_absolute_difference_as_percent_of_the_mean_size": 3.0, "mean_absolute_difference_in_changes_between_members_as_percent_of_their_mean_size": 2.8}, "LC-ωPBE-D3(BJ) against ωB97M-V": {"on_each_member's_sign": {"agree": 5, "disagree": 0, "too_close_to_tell": 2}, "on_each_pair's_order": {"agree": 20, "disagree": 0, "too_close_to_tell": 1}, "mean_difference": 3.97, "mean_absolute_difference_as_percent_of_the_mean_size": 14.9, "mean_absolute_difference_in_changes_between_members_as_percent_of_their_mean_size": 8.1}, "CCSD(T) against ωB97M-V": {"on_each_member's_sign": {"agree": 5, "disagree": 0, "too_close_to_tell": 2}, "on_each_pair's_order": {"agree": 20, "disagree": 0, "too_close_to_tell": 1}, "mean_difference": 0.686, "mean_absolute_difference_as_percent_of_the_mean_size": 5.1, "mean_absolute_difference_in_changes_between_members_as_percent_of_their_mean_size": 5.5}, "ωB97M-V in C-PCM against ωB97M-V": {"on_each_member's_sign": {"agree": 5, "disagree": 0, "too_close_to_tell": 2}, "on_each_pair's_order": {"agree": 20, "disagree": 0, "too_close_to_tell": 1}, "mean_difference": 4.2, "mean_absolute_difference_as_percent_of_the_mean_size": 17.2, "mean_absolute_difference_in_changes_between_members_as_percent_of_their_mean_size": 8.5}}}]}